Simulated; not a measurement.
{"property": "core-level binding energies and their shifts (XPS)", "surface": "Ru(0001), with a quarter layer of O in hcp hollows (2×2)", "species": "CpH (cyclopentadiene), adsorbed whole. 3 of its C are each bonded to 1 Ru of the surface; 1 of its C is bonded to 1 O of the surface. Within the slab 1 Ru–O bond opened.", "structure_from": "r²SCAN+rVV10 in our DFT code relaxed it, after a search with a learned potential. It's the lowest structure found in which the adsorbate stays whole, and its reactions, which may lead lower, weren't searched for. In that functional it lies at -1.49 eV from the clean slab and the free adsorbate.", "series": ["Core levels after adsorption of CpH on the metals, nitrides and oxides that meet in selective deposition, changing the surface", "Core levels after adsorption of CpH on Ru(0001), changing how the surface is ended"], "slab": "The slab was cut from the bulk crystal, with 4 atomic layers. The lowest 2 are held at the bulk's places. Here its cell has 64 Ru, 4 O, 5 C and 6 H in all, on 1.01 nm², which makes 0.99 of the added species per nm².", "definition": "A binding energy is the energy that takes one electron out of that atom's core shell, with the other electrons relaxed and the nuclei held, as in the main line of an X-ray photoelectron spectrum (XPS). It counts from the Fermi level. For a shift from a gas, the clean face's work function is added. A shift is this line less the other, so that a positive one is a higher binding energy. Its initial-state part is the change in the depth of the shell's Kohn–Sham level without a hole, and its final-state part is the rest, which is negative where the hole is better screened. Satellites, multiplets and vibrations are left out.", "method": "Plane-wave PAW DFT in VASP 6.6.1, in r²SCAN, RPBE and PBEsol, all on that one structure, with a cutoff of 450 eV, real-space projectors, Gaussian smearing of 0.15 eV, a shifted 3×3 mesh, and the Coulomb kernel cut off across the vacuum. The PAW files are Ru, O, C and H. Each energy is the difference of two self-consistent total energies, with and without the hole (ΔSCF). The hole is spherical and has no spin, and the rest of the core is frozen. The runs have no spin. The electron goes to the Fermi level. Our own classical correction, for a charge and its mirror image with the calculated dipole, takes out the repulsion of the hole's periodic images. Charges are Bader's, from critic2, and count the hole's own. They're only a rough guide to a shift, since a hole makes its atom's basin swell, and the border between two atoms of one element moves easily. So a species' gain of Bader electrons overstates what the hole draws from the slab, most of all where its atom is bonded to the surface. A bond here is a distance within about 0.4 Å of the sum of two covalent radii.", "scale": "The calculation gives only differences, so each functional is made to match one measured line of each element, which no shift depends on: C 1s at 290.84 eV in CH4 gas (as given by Wang and Chong, 2025); Ru 3d5/2 at 280 eV from the Fermi level in ruthenium (as given by the X-Ray Data Booklet); O 1s at 539.9 eV in H2O gas (as given by Ozaki et al., 2016).", "known_errors": "Our lab check was on faces of metals, clean and with atoms or small molecules. r²SCAN missed 19 measured shifts of the substrate's own top atoms by 0.07 eV on average, or 20% of their mean size (RPBE by 0.06 eV and PBEsol by 0.06 eV), and by 0.1 at most, and had the right sign in 15 of the 15 of 0.2 eV or more. It missed 34 binding energies by 0.20 eV on average, or 0.05% (RPBE by 0.26 eV and PBEsol by 0.27 eV), and by 0.7 at most. In a change of those from one species or surface to another it missed by 0.29 eV, or 23% of the changes' mean size. That met our own marks. It had no case like this one, with such a species on this sort of substrate, so these values' errors may be larger. On the molecules by which we chose the PAW files, r²SCAN's shifts differed on average from those of all-electron PySCF, whose whole core relaxes, by 0.05 eV for C (1%; 10 molecules; 0.03 eV in the final-state part alone), 0.34 eV for Ru (5%; 3 molecules; 0.07 eV in the final-state part alone) and 0.03 eV for O (2%; 8 molecules; 0.05 eV in the final-state part alone). In tests on Al, Cu or Ru, a line moved by 0.02 eV on average and 0.07 at most with the holes twice as far apart, at the same coverage (6 holes, in PBEsol); by 0.01 eV on average and 0.02 at most with a finer k-mesh (6 holes, in PBEsol); by 0.04 eV on average and 0.14 at most with a cutoff of 600 eV and exact projectors (6 holes, in r²SCAN). At the top of a tall species the holes' distance moved one by 0.11 eV. No thicker slab of a metal was tested. No shift of a surface species from a free molecule was checked against measurements, and such a one also has the error of the face's vacuum level. The lines are for this coverage, and include the field of the species in the other cells. In three PBEsol tests outside metals, a quarter of the coverage moved a line by 0.14 to 0.37 eV, or 14 to 27% of the species' change to the vacuum level. A line also depends on its structure: bonds 0.02 Å shorter moved one molecule's Hf 4f by 0.22 eV.", "substrate": {"about": "Its own lines are of a hole in a supercell of 96 atoms of the bulk crystal, at the slab's calculated lattice. The scales' crystals have lattices of their own, so even a pure metal's line can differ a little from the one that sets its scale.", "binding_energy_eV": {"Ru 3d5/2": {"r²SCAN": 279.99, "RPBE": 280.0, "PBEsol": 279.99}}, "clean_face's_work_function_eV": {"r²SCAN": 5.21, "RPBE": 5.02, "PBEsol": 5.3}, "work_function_with_the_species_in_r²SCAN_eV": 4.33}, "lines": [{"line": "C 1s", "atom": "C1", "which_is": "C in CpH, bonded to H and 2 C, and to Ru of the surface", "atoms_like_it_with_itself": 2, "bond_lengths_ang": {"H": [1.09], "C": [1.45, 1.53], "surface Ru": [2.18]}, "height_over_the_clean_face's_outermost_heavy_atom_ang": 1.0, "binding_energy_eV": {"r²SCAN": 283.48, "RPBE": 283.56, "PBEsol": 283.66}, "shifts": [{"from": "free CpH's C bonded to H and 2 C (the one at 290.01 eV in r²SCAN, 1.35 and 1.50 Å from its heavy neighbours)", "eV": {"r²SCAN": -1.31, "RPBE": -1.39, "PBEsol": -1.19}, "initial-state_part_in_r²SCAN_eV": 1.56, "final-state_part_in_r²SCAN_eV": -2.87}], "in_r²SCAN": {"bader_charge_without_and_with_the_hole_e": [-0.11, -1.11], "species'_gain_of_bader_electrons_with_the_hole": 0.79, "range_of_the_like_atoms'_initial-state_shifts_from_this_one_eV": [0.0, 0.06], "correction_for_the_hole's_images_already_included_eV": -0.01}}, {"line": "C 1s", "atom": "C2", "which_is": "C in CpH, bonded to H and 2 C, and to Ru of the surface", "atoms_like_it_with_itself": 1, "bond_lengths_ang": {"H": [1.09], "C": [1.44, 1.45], "surface Ru": [2.4]}, "height_over_the_clean_face's_outermost_heavy_atom_ang": 0.9, "binding_energy_eV": {"r²SCAN": 284.3, "RPBE": 284.31, "PBEsol": 284.42}, "shifts": [{"from": "free CpH's C bonded to H and 2 C (the one at 290.32 eV in r²SCAN, 1.35 and 1.46 Å from its heavy neighbours)", "eV": {"r²SCAN": -0.8, "RPBE": -0.92, "PBEsol": -0.69}, "initial-state_part_in_r²SCAN_eV": 2.39, "final-state_part_in_r²SCAN_eV": -3.19}], "in_r²SCAN": {"bader_charge_without_and_with_the_hole_e": [-0.23, -1.21], "species'_gain_of_bader_electrons_with_the_hole": 0.82, "correction_for_the_hole's_images_already_included_eV": -0.01}}, {"line": "C 1s", "atom": "C3", "which_is": "C in CpH, bonded to H and 2 C, and to O of the surface", "atoms_like_it_with_itself": 1, "bond_lengths_ang": {"H": [1.09], "C": [1.53, 1.55], "surface O": [1.44]}, "height_over_the_clean_face's_outermost_heavy_atom_ang": 1.4, "binding_energy_eV": {"r²SCAN": 285.65, "RPBE": 285.65, "PBEsol": 285.7}, "shifts": [{"from": "free CpH's C bonded to H and 2 C (the one at 290.01 eV in r²SCAN, 1.35 and 1.49 Å from its heavy neighbours)", "eV": {"r²SCAN": 0.86, "RPBE": 0.71, "PBEsol": 0.85}, "initial-state_part_in_r²SCAN_eV": 2.92, "final-state_part_in_r²SCAN_eV": -2.06}], "in_r²SCAN": {"bader_charge_without_and_with_the_hole_e": [0.5, -0.55], "species'_gain_of_bader_electrons_with_the_hole": 1.01, "correction_for_the_hole's_images_already_included_eV": -0.04}}, {"line": "C 1s", "atom": "C4", "which_is": "C in CpH, bonded to 2 H and 2 C", "atoms_like_it_with_itself": 1, "bond_lengths_ang": {"H": [1.09, 1.1], "C": [1.53, 1.55]}, "height_over_the_clean_face's_outermost_heavy_atom_ang": 1.7, "binding_energy_eV": {"r²SCAN": 284.27, "RPBE": 284.32, "PBEsol": 284.32}, "shifts": [{"from": "free CpH's C bonded to 2 H and 2 C", "eV": {"r²SCAN": -1.46, "RPBE": -1.56, "PBEsol": -1.4}, "initial-state_part_in_r²SCAN_eV": 1.05, "final-state_part_in_r²SCAN_eV": -2.51}], "in_r²SCAN": {"bader_charge_without_and_with_the_hole_e": [-0.01, -1.06], "species'_gain_of_bader_electrons_with_the_hole": 0.62, "correction_for_the_hole's_images_already_included_eV": -0.05}}, {"line": "Ru 3d5/2", "atom": "Ru5", "which_is": "surface Ru bonded to 9 Ru, and to 2 C of the species", "atoms_like_it_with_itself": 1, "bond_lengths_ang": {"Ru": "2.57 to 2.81", "species C": [2.17, 2.4]}, "height_over_the_clean_face's_outermost_heavy_atom_ang": -1.2, "binding_energy_eV": {"r²SCAN": 279.84, "RPBE": 279.86, "PBEsol": 279.85}, "shifts": [{"from": "the substrate's own line", "eV": {"r²SCAN": -0.15, "RPBE": -0.14, "PBEsol": -0.14}, "initial-state_part_in_r²SCAN_eV": -0.17, "final-state_part_in_r²SCAN_eV": 0.02}], "in_r²SCAN": {"bader_charge_without_and_with_the_hole_e": [0.11, -0.21], "correction_for_the_hole's_images_already_included_eV": 0.0}}, {"line": "O 1s", "atom": "O6", "which_is": "surface O bonded to 2 Ru, and to C of the species", "atoms_like_it_with_itself": 1, "bond_lengths_ang": {"Ru": [2.08, 2.16], "species C": [1.44]}, "height_over_the_clean_face's_outermost_heavy_atom_ang": 0.4, "binding_energy_eV": {"r²SCAN": 530.63, "RPBE": 530.7, "PBEsol": 530.89}, "in_r²SCAN": {"bader_charge_without_and_with_the_hole_e": [-1.05, -0.71], "correction_for_the_hole's_images_already_included_eV": -0.01}}, {"line": "Ru 3d5/2", "atom": "Ru7", "which_is": "surface Ru bonded to 9 Ru, and to C of the species", "atoms_like_it_with_itself": 1, "bond_lengths_ang": {"Ru": "2.59 to 2.76", "species C": [2.18]}, "height_over_the_clean_face's_outermost_heavy_atom_ang": -1.1, "binding_energy_eV": {"r²SCAN": 279.61, "RPBE": 279.64, "PBEsol": 279.65}, "shifts": [{"from": "the substrate's own line", "eV": {"r²SCAN": -0.38, "RPBE": -0.35, "PBEsol": -0.34}, "initial-state_part_in_r²SCAN_eV": -0.33, "final-state_part_in_r²SCAN_eV": -0.05}], "in_r²SCAN": {"bader_charge_without_and_with_the_hole_e": [0.11, -0.2], "correction_for_the_hole's_images_already_included_eV": 0.0}}], "agreement_of_the_functionals": {"shifts_whose_sign_they_agree_on": 6, "shifts_whose_sign_they_disagree_on": 0, "their_mean_span": "0.13 eV, or 16% of the shifts' mean size"}, "clean_face's_top_atoms'_binding_energies_in_r²SCAN_eV": ["O bonded to 3 Ru, 0.0 Å deep: 530.12", "Ru bonded to O and 9 Ru, 1.1 Å deep: 280.10", "Ru bonded to 9 Ru, 1.2 Å deep: 279.49", "Ru bonded to 12 Ru, 3.2 Å deep: 280.20"], "structure": {"about": "In Å, with z along the outward normal. The atoms with lines are numbered, and the rest of the species and the slab's nearest atoms follow.", "cell_ang": [[10.788, 0.0, 0.0], [-5.394, 9.343, 0.0], [0.0, 0.0, 21.0]], "atoms": ["C1 0.00 0.00 0.00", "C2 1.20 0.80 -0.14", "C3 1.98 -1.40 0.43", "C4 0.46 -1.28 0.71", "Ru5 2.37 0.27 -2.16", "O6 2.24 -2.40 -0.57", "Ru7 -0.30 0.17 -2.16", "C 2.39 0.00 -0.01", "H 1.21 1.87 0.06", "H -0.88 0.49 0.41", "H 0.32 -1.13 1.79", "H -0.07 -2.19 0.44", "H 2.53 -1.72 1.32", "H 3.29 0.44 0.42", "Ru 1.00 -2.18 -2.23", "Ru 3.68 -2.15 -2.15", "Ru 1.07 2.55 -2.15", "O -0.39 3.36 -1.00", "Ru 3.68 1.00 -4.25", "Ru -0.37 -1.34 -4.26", "Ru 3.64 2.54 -2.18", "Ru 1.00 1.02 -4.27", "Ru -1.71 0.99 -4.22", "Ru 2.34 -4.44 -2.25", "Ru 2.35 -1.33 -4.27", "Ru 5.02 0.20 -2.23", "Ru -1.61 -2.18 -2.15", "Ru -3.05 0.29 -2.14", "Ru -1.78 2.50 -2.14", "O -3.05 -1.36 -1.02", "Ru -0.38 -4.39 -2.16"]}, "run_times": ["the ground state of a slab in VASP, in PBEsol and then RPBE and then r²SCAN (79 atoms): 1,167 s on 16 vCPUs (AMD EPYC).", "a core hole of a slab in VASP, in PBEsol and then RPBE and then r²SCAN, 7 runs (79 atoms): 1,043 to 2,533 s each on 16 vCPUs (AMD EPYC, Intel Xeon)."]}